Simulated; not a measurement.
{"material": "amorphous SiO₂/largely crystalline HfO₂ with an oxide layer of 75% Tl and 25% Al", "family": "dipole layers between amorphous silica and largely crystalline hafnia", "design": {"dopant": "Al", "codopant": "Tl", "share": 75}, "added_cations_1e14_per_cm2": {"Al": 1.81, "Tl": 5.44}, "method": "Learned potentials made this structure. NEP89 quenched the two films, and PET-MAD relaxed them, and then, with every mass set to 25 u, melted the middle of the stack at 5000 K, held it at 3200 K for 4.5 ps, cooled it to 1400 K in 9 ps and then to 100 K, and relaxed it. r²SCAN at 500 eV (PAW, Γ point, dipole correction) then relaxed it for up to 12 steps, towards 0.12 eV/Å. Atoms tagged 0 stayed where the potentials put them, and those tagged 2 moved as one body. The undoped stacks' and crystalline oxides' values were calculated beforehand in the DFT code, with the same PAW files. A threshold shift is the vacuum step of a blank, which is the same stack with a layer of HfO₂, less this stack's.", "check_against_measurements": "This method missed its check: for six elements, differences between mean shifts were 0.32 V off, where 0.25 was allowed and predicting no change gives 0.44. That supports a large change's direction, and not its size. The other quantities are unchecked. Measured with Al alone, in other stacks: +40 mV for each 10¹⁴/cm² (Suarez-Segovia et al., IEEE Electron Device Letters), and +0.12 V for 0.56 nm of its oxide (Zheng et al., IEEE Transactions on Electron Devices, 2022). No measured shift was compared for Tl.", "limits": "There is no silicon channel, gate metal or fixed charge, and the layer was put at the interface by hand. The potentials have no explicit long-range electrostatics. PET-MAD's energies favour large dipoles more than r²SCAN's do, so it probably exaggerates differences between layers. The slab's free faces can set its gap. The melt's height is fixed by an assumed volume for each oxide, which the added thickness mostly repeats.", "note": "This is one small glass. Its step scatters from glass to glass by 0.6 to 1.2 V, depending on the layer, so only the mean of many is a prediction. A state's shares are as the DFT code divides it among the atoms, and another division would give other shares.", "zero_of_the_shifts": "The blank only adds HfO₂ to HfO₂, which should shift nothing, yet its vacuum step lies 0.26 ± 0.05 V from that of the stack with no layer, for an unknown cause. So the zero of these shifts is unsure by about that much, and those from the blank were mostly more negative than the measured ones.", "threshold_shift_of_all_cells_V": {"mean": -1.077, "standard_error": 0.091, "cells": 123, "mean_from_the_stack_with_no_layer": -0.815}, "r2SCAN": {"vacuum_step_hafnia_less_silica_eV": 0.109, "slab_gap_eV": 3.291, "highest_filled_state_shares": {"O": 0.64, "Si": 0.0, "Hf": 0.02, "Tl": 0.33, "Al": 0.0}, "lowest_empty_state_shares": {"O": 0.36, "Si": 0.03, "Hf": 0.11, "Tl": 0.49, "Al": 0.0}, "threshold_shift_V": -1.505, "largest_force_left_eV_per_angstrom": 0.911, "dopants": {"Al": {"effective_coordination_number": 4.46, "oxygen_bond_angstrom": 1.842, "share_of_its_oxygens_on_Si": 0.5, "share_of_its_oxygens_on_Hf": 0.5}, "Tl": {"effective_coordination_number": 3.2, "oxygen_bond_angstrom": 2.585, "share_of_its_oxygens_on_Si": 0.38, "share_of_its_oxygens_on_Hf": 0.62}}, "Si_O_Si_bridges": 46, "oxygens_on_one_Si": 4, "O_O_bonds": 0}, "structure_from_the_learned_potentials": {"cell_angstrom": [10.5, 10.5, 29.0], "elements": "O O Si O Si O O O O O Si Si O O O O O O O Si O O Si O O O O O Si O O O O Si O Si O Si O O Si O O O Si O O O Si O Si Si Si Si Si O O O O O O O O O Si Si Si Si O Si O Si O O O Hf O O O O O O O Hf Hf O O O O O Hf Hf O O O O O O Hf Hf O O Hf O Hf O O Hf Hf O Hf Hf O O Hf O Hf O O Hf O O O O O O Hf O Hf O O Hf O O O Hf O Hf Hf O O Hf Hf O Tl Tl Tl O O O Al O O O Tl Tl Al Tl", "tags": "11101100100001111100010011001010101110101001101101000000001100000111111121221212111222211121221111211111122112211222122221212222112211121122211211111111111111", "positions_angstrom": [[2.15, 3.708, 11.533], [0.113, 3.867, 9.711], [2.223, 0.466, 9.501], [2.556, 7.418, 8.728], [0.841, 2.951, 10.907], [9.599, 10.267, 14.02], [2.048, 0.667, 7.9], [3.734, 3.728, 5.967], [1.582, 9.542, 9.882], [0.396, 8.59, 7.683], [4.088, 7.032, 8.377], [5.14, 9.681, 6.848], [4.251, 5.845, 7.29], [5.734, 9.116, 14.542], [5.177, 0.005, 12.258], [8.497, 2.078, 13.88], [0.123, 7.462, 9.952], [0.863, 5.976, 11.857], [7.866, 5.01, 7.578], [4.957, 4.532, 6.651], [5.914, 10.472, 8.05], [8.225, 10.499, 9.319], [1.022, 4.642, 8.541], [4.654, 8.32, 7.587], [6.161, 1.458, 10.238], [6.031, 9.303, 10.163], [7.579, 8.41, 7.879], [7.849, 2.363, 8.317], [8.83, 2.642, 12.456], [9.134, 9.117, 5.806], [10.454, 2.803, 12.256], [1.551, 3.405, 7.629], [7.205, 4.294, 9.933], [1.189, 8.236, 9.031], [9.885, 8.062, 12.544], [10.124, 6.949, 11.398], [5.048, 7.954, 12.294], [7.139, 3.821, 8.397], [3.503, 5.973, 11.774], [9.204, 5.132, 5.435], [2.181, 5.283, 11.179], [6.347, 9.361, 5.773], [3.873, 10.435, 6.175], [2.166, 5.242, 9.539], [5.909, 9.201, 12.942], [7.524, 7.031, 5.692], [6.181, 5.731, 11.804], [1.347, 1.561, 10.291], [2.306, 0.413, 6.317], [3.759, 0.441, 10.015], [7.704, 5.474, 6.029], [7.001, 9.549, 8.873], [0.225, 5.644, 5.823], [2.143, 3.384, 6.087], [7.676, 8.526, 6.253], [5.615, 3.677, 7.868], [6.231, 4.824, 5.623], [2.024, 1.841, 5.584], [4.91, 6.769, 9.746], [8.539, 1.898, 11.035], [0.423, 7.21, 5.366], [0.58, 5.734, 7.416], [1.295, 9.807, 5.651], [1.266, 4.502, 5.258], [0.193, 8.676, 6.091], [4.93, 6.644, 11.37], [7.567, 5.099, 11.277], [7.715, 1.49, 9.73], [8.098, 4.093, 12.403], [8.845, 8.951, 13.476], [3.982, 2.833, 19.945], [5.23, 0.194, 10.644], [9.226, 6.79, 21.907], [2.169, 7.774, 18.05], [7.476, 9.543, 23.681], [5.728, 8.254, 23.301], [3.98, 0.122, 20.109], [2.23, 4.271, 21.718], [4.228, 8.132, 19.402], [3.98, 1.86, 23.74], [9.093, 5.356, 18.11], [2.369, 2.555, 17.97], [5.806, 5.511, 18.15], [9.232, 3.012, 23.305], [0.477, 0.427, 22.207], [5.734, 4.262, 21.721], [0.482, 1.861, 23.734], [7.562, 2.885, 19.424], [0.601, 0.159, 20.004], [8.213, 2.47, 16.594], [9.226, 8.255, 23.3], [9.278, 9.374, 19.604], [3.973, 9.545, 23.675], [7.477, 7.103, 23.728], [5.521, 2.678, 17.91], [2.33, 0.039, 18.025], [3.952, 5.342, 19.996], [7.42, 8.15, 19.814], [7.478, 5.672, 22.201], [7.368, 1.343, 17.931], [7.438, 0.184, 20.051], [2.187, 5.236, 18.125], [5.794, 9.396, 19.632], [0.26, 2.884, 19.278], [2.241, 9.193, 19.566], [3.975, 7.105, 23.727], [3.978, 4.3, 23.673], [2.19, 3.916, 19.588], [0.649, 1.27, 18.039], [0.473, 9.546, 23.672], [3.976, 5.674, 22.201], [7.547, 6.756, 18.401], [7.449, 5.391, 20.114], [7.482, 1.858, 23.742], [3.978, 0.427, 22.213], [0.479, 4.301, 23.669], [3.833, 6.5, 18.176], [5.732, 9.513, 21.723], [2.228, 6.793, 21.903], [5.732, 3.009, 23.308], [2.23, 1.541, 21.919], [0.094, 1.338, 16.098], [5.727, 6.787, 21.911], [0.484, 8.151, 19.852], [2.225, 9.517, 21.717], [9.23, 4.266, 21.718], [2.231, 3.012, 23.303], [5.731, 1.538, 21.926], [3.984, 1.416, 18.505], [9.279, 7.929, 18.067], [9.228, 1.541, 21.921], [7.479, 0.424, 22.214], [0.468, 5.346, 20.054], [9.261, 0.398, 18.271], [6.582, 7.947, 17.123], [2.227, 8.257, 23.297], [5.6, 0.126, 18.04], [5.734, 4.026, 19.557], [0.477, 5.676, 22.196], [7.482, 4.299, 23.676], [9.222, 9.516, 21.721], [9.156, 4.077, 19.648], [0.454, 6.616, 18.321], [0.478, 7.105, 23.723], [3.347, 8.046, 14.848], [2.085, 4.676, 15.602], [1.389, 0.942, 14.025], [8.714, 6.217, 11.089], [3.963, 6.261, 16.215], [7.676, 0.054, 16.139], [7.05, 8.95, 15.764], [8.343, 8.122, 14.796], [7.496, 9.218, 12.572], [0.447, 6.289, 16.319], [9.062, 5.108, 15.421], [0.262, 8.782, 15.952], [8.878, 1.21, 15.384], [5.735, 4.333, 15.764]]}, "structure_after_r2SCAN": {"cell_angstrom": [10.5, 10.5, 29.0], "elements": "O O Si O Si O O O O O Si Si O O O O O O O Si O O Si O O O O O Si O O O O Si O Si O Si O O Si O O O Si O O O Si O Si Si Si Si Si O O O O O O O O O Si Si Si Si O Si O Si O O O Hf O O O O O O O Hf Hf O O O O O Hf Hf O O O O O O Hf Hf O O Hf O Hf O O Hf Hf O Hf Hf O O Hf O Hf O O Hf O O O O O O Hf O Hf O O Hf O O O Hf O Hf Hf O O Hf Hf O Tl Tl Tl O O O Al O O O Tl Tl Al Tl", "tags": "11101100100001111100010011001010101110101001101101000000001100000111111121221212111222211121221111211111122112211222122221212222112211121122211211111111111111", "positions_angstrom": [[2.156, 3.631, 11.481], [0.108, 3.873, 9.696], [2.209, 0.468, 9.5], [2.556, 7.418, 8.728], [0.816, 2.926, 10.882], [9.535, 10.113, 13.68], [2.048, 0.667, 7.9], [3.734, 3.728, 5.967], [1.595, 9.531, 9.883], [0.396, 8.59, 7.683], [4.088, 7.032, 8.377], [5.14, 9.681, 6.848], [4.251, 5.845, 7.29], [5.61, 8.942, 14.457], [5.135, -0.006, 12.241], [8.588, 2.011, 13.882], [0.14, 7.408, 9.908], [0.974, 5.959, 11.813], [7.866, 5.01, 7.578], [4.957, 4.532, 6.651], [5.914, 10.472, 8.05], [8.226, 10.488, 9.318], [1.022, 4.642, 8.541], [4.654, 8.32, 7.587], [6.169, 1.44, 10.238], [5.999, 9.296, 10.13], [7.579, 8.41, 7.879], [7.849, 2.363, 8.317], [8.852, 2.571, 12.459], [9.134, 9.117, 5.806], [10.442, 2.808, 12.23], [1.551, 3.405, 7.629], [7.072, 4.224, 9.952], [1.189, 8.236, 9.031], [9.762, 7.876, 12.435], [10.158, 6.804, 11.319], [4.874, 7.959, 12.157], [7.139, 3.821, 8.397], [3.634, 5.758, 11.728], [9.204, 5.132, 5.435], [2.253, 5.201, 11.142], [6.347, 9.361, 5.773], [3.873, 10.435, 6.175], [2.206, 5.208, 9.506], [5.792, 9.12, 12.879], [7.524, 7.031, 5.692], [6.336, 5.871, 11.827], [1.272, 1.525, 10.266], [2.306, 0.413, 6.317], [3.748, 0.47, 10.001], [7.704, 5.474, 6.029], [7.001, 9.549, 8.873], [0.225, 5.644, 5.823], [2.143, 3.384, 6.087], [7.676, 8.526, 6.253], [5.615, 3.677, 7.868], [6.231, 4.824, 5.623], [2.024, 1.841, 5.584], [4.946, 6.711, 9.705], [8.556, 1.884, 11.012], [0.423, 7.21, 5.366], [0.58, 5.734, 7.416], [1.295, 9.807, 5.651], [1.266, 4.502, 5.258], [0.193, 8.676, 6.091], [4.972, 6.59, 11.324], [7.587, 5.006, 11.263], [7.721, 1.478, 9.723], [8.058, 3.986, 12.392], [8.704, 8.786, 13.323], [4.252, 1.972, 19.345], [5.214, 0.187, 10.631], [9.506, 5.878, 21.277], [2.456, 6.975, 17.391], [7.757, 8.631, 23.05], [6.009, 7.342, 22.671], [4.294, -0.751, 19.445], [2.511, 3.358, 21.087], [4.456, 7.252, 18.852], [4.26, 0.948, 23.109], [9.387, 4.578, 17.482], [2.653, 1.728, 17.374], [6.067, 4.707, 17.522], [9.513, 2.1, 22.675], [0.758, -0.486, 21.576], [6.014, 3.35, 21.09], [0.762, 0.948, 23.104], [7.754, 2.041, 19.167], [0.869, -0.73, 19.401], [8.993, 1.84, 16.834], [9.507, 7.343, 22.669], [9.571, 8.453, 19.003], [4.254, 8.632, 23.045], [7.758, 6.191, 23.097], [5.887, 1.826, 17.41], [2.579, -0.773, 17.425], [4.215, 4.479, 19.359], [7.739, 7.248, 19.328], [7.758, 4.759, 21.571], [7.67, 0.593, 17.669], [7.701, -0.708, 19.406], [2.464, 4.413, 17.465], [6.075, 8.449, 18.961], [0.589, 2.022, 18.784], [2.531, 8.358, 18.937], [4.256, 6.193, 23.097], [4.258, 3.388, 23.042], [2.462, 3.081, 18.966], [0.889, 0.475, 17.536], [0.754, 8.634, 23.041], [4.257, 4.761, 21.571], [7.801, 5.919, 17.861], [7.729, 4.54, 19.455], [7.762, 0.946, 23.112], [4.259, -0.486, 21.583], [0.76, 3.389, 23.038], [4.106, 5.673, 17.566], [6.012, 8.601, 21.092], [2.509, 5.881, 21.273], [6.013, 2.096, 22.677], [2.511, 0.628, 21.288], [0.404, 0.724, 15.599], [6.008, 5.875, 21.28], [0.775, 7.264, 19.195], [2.506, 8.604, 21.087], [9.511, 3.353, 21.087], [2.511, 2.1, 22.673], [6.012, 0.625, 21.295], [4.26, 0.594, 17.89], [9.512, 7.081, 17.43], [9.509, 0.629, 21.291], [7.76, -0.488, 21.584], [0.746, 4.474, 19.393], [9.575, -0.598, 17.626], [6.704, 7.39, 16.904], [2.507, 7.345, 22.666], [5.898, -0.727, 17.364], [5.988, 3.21, 18.97], [0.758, 4.763, 21.565], [7.763, 3.387, 23.045], [9.502, 8.604, 21.09], [9.421, 3.162, 18.902], [0.742, 5.77, 17.7], [0.759, 6.193, 23.093], [3.275, 7.401, 14.561], [2.29, 3.901, 14.954], [1.539, 0.235, 13.564], [8.859, 5.935, 10.93], [4.275, 5.575, 15.592], [7.745, -0.146, 15.712], [6.906, 8.733, 15.689], [8.22, 7.952, 14.621], [7.359, 9.07, 12.438], [0.728, 5.6, 15.646], [9.158, 4.997, 14.898], [0.28, 8.177, 15.488], [9.135, 0.818, 15.088], [5.926, 3.614, 15.07]]}, "run_times": ["melt and quench of 2 cells with the learned potential PET-MAD, 64 runs (158 atoms): 2,006 to 5,754 s each on 4 vCPUs (AMD EPYC, Intel Xeon).", "r²SCAN relaxation, 123 runs (158 atoms): 98 to 1,261 s each on 16 vCPUs (AMD EPYC, Intel Xeon).", "HSE06 single point, 4 runs (158 atoms): 378 to 661 s each on 16 vCPUs (AMD EPYC, Intel Xeon)."]}